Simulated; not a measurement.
{"formula": "Fe14NiIr", "space_group": "Cmmm", "property": "plasma frequency and Fermi velocity", "method": {"name": "r²SCAN", "program": "The DFT code and BoltzTraP2 26.3.1", "known_error": "In our tests on 28 metals, its plasma frequencies missed the measured ones by 13% in the median and were mostly too high, most of all in the magnets Fe and FeSn, at 1.7 and 2.6 times the measured."}, "notes": ["BoltzTraP2 interpolated the bands from 3543 irreducible k-points. The sums over the Fermi surface are at 300 K, without spin–orbit coupling. The plasma frequency is Drude's, unscreened. All electrons are taken to have one mean free path λ, which isn't calculated. Correlations that make electrons heavier are left out.", "These are the figures of the magnetic order that is given, and can change much with that order.", "The remaining notes are on the crystal's structure and ground state.", "r²SCAN puts the magnetic metals Cr, Fe and Co too low in energy beside many of their compounds, so one that has been made can seem unstable, most of all where that element is among its competing phases.", "The magnetic orders were compared without spin–orbit coupling, which is strong on Ir, and can change which is lowest.", "r²SCAN can give a metal moments that are too large, or that the real one lacks, and can choose the wrong order."], "values": {"plasma_frequency_eV": 4.88, "rms_fermi_velocity_1e5_m_per_s": 4.71, "resistivity_times_mean_free_path_1e-16_ohm_m2": 12.4, "lowest_plasma_frequency_eV": 4.79, "highest_plasma_frequency_eV": 5.01, "resistivity_times_mean_free_path_along_best_axis_1e-16_ohm_m2": 11.1, "resistivity_times_mean_free_path_along_worst_axis_1e-16_ohm_m2": 13.1, "spin_polarisation_of_current_percent": 54}, "structure": {"cell": {"a": 5.745, "b": 8.192, "c": 8.121}, "sites": [["Fe", "2a", 0, 0, 0], ["Fe", "2b", 0.5, 0, 0], ["Fe", "4e", 0.25, 0.25, 0], ["Fe", "4f", 0.25, 0.25, 0.5], ["Fe", "8n", 0, 0.2498, 0.2489], ["Fe", "8o", 0.2529, 0, 0.2451], ["Ni", "2c", 0.5, 0, 0.5], ["Ir", "2d", 0, 0, 0.5]], "relaxed_in": "r²SCAN", "starting_structure": "a calculated one from the Alexandria database"}, "ground_state": {"method": "r²SCAN", "program": "dft", "energy_above_hull_meV_per_atom": 8, "magnetic_order": "ferromagnetic"}, "notes_on_the_results": {"notes": ["The plasma frequency is 5.01 eV along a, 4.83 along c and 4.79 along b, with a root mean square of 4.88.", "The resistivity times λ is 11.1 × 10⁻¹⁶ Ω m² along a, 13.1 along b and 13.1 along c, with a harmonic mean of 12.4.", "The mean plasma frequency is 4.28 eV for the majority spin and 2.34 eV for the minority spin, which add in squares. In these sums the two spins have 0.13 and 0.36 states per eV and atom, with root-mean-square velocities of 7.99 and 2.64 × 10⁵ m/s. With one relaxation time, the current's spin polarisation is 54%, in favour of the majority spin."]}, "run_times": {"this_property": ["r²SCAN single point with band energies, 34 runs (16 atoms, 1,024 k-points, spin-polarised): from 72 s (bands at 236 k-points) to 2.8 min (bands at 214 k-points) on 16 vCPUs (Intel Xeon), summing to 62 min.", "BoltzTraP2, band interpolation and Boltzmann transport, 4 runs (16 atoms): from 24 s (27 bands, 505 irreducible k-points) to 34 s (27 bands, 193 irreducible k-points) on 4 vCPUs (AMD EPYC), summing to 1.9 min.", "BoltzTraP2, band interpolation and Boltzmann transport (16 atoms, 28 bands, 3,543 irreducible k-points): 63 s on 32 vCPUs (Intel Xeon).", "Together these used 17 vCPU-hours."]}}